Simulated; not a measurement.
{"formula": "Ti2CrCu", "space_group": "P4/mmm", "property": "relaxed structure and formation energy", "method": {"name": "r²SCAN", "program": "dft", "known_error": "On magnetic metals in our tests, it missed measured formation enthalpies by 0.08 eV per atom and volumes by 2% on average. Its competing phases and elements may have used any of our builds. Put on one zero, their energies agreed within 0.13 meV per atom in nine of ten, but about one magnetic run in fifty ended in another state."}, "notes": ["A learned potential took the relaxation's first steps, and DFT finished it. No distortion of lower symmetry was looked for, except any that an order of spins or orbitals brings, so the crystal may be unstable against one.", "The hull is built from a list of measured and predicted phases of these elements, in the same method. Most of those were relaxed by a learned potential and then loosely by DFT, which in a few left the potential's cell as it was.", "In our tests the cohesive energies of 22 transition metals missed by 0.4 eV per atom on average, and a compound carries its elements' errors in proportion.", "The states at the Fermi level are averaged over about 0.1 eV.", "The formation energy is relative to ω-Ti (lower in r²SCAN than its usual form), antiferromagnetic bcc Cr and fcc Cu.", "Our list of phases has no other structure of this formula, so none was compared.", "r²SCAN puts the magnetic metals Cr, Fe and Co too low in energy beside many of their compounds, so one that has been made can seem unstable, most of all where that element is among its competing phases. In our tests, the formation energies of CoSb, Co₂P, Zr₂Co, HfCo₂, FeGe, FeSi and Cr₃Si lay about 0.1 to 0.2 eV per atom above measured ones, but those of Pt's alloys with Cr or Fe (CrPt₃, FePt, FePt₃ and Fe₃Pt) lay about as far below.", "r²SCAN can give a metal moments that are too large, or that the real one lacks, and can choose the wrong order."], "structure": {"cell": {"a": 3.037, "c": 6.281}, "sites": [["Ti", "2g", 0, 0, 0.247], ["Cr", "1c", 0.5, 0.5, 0], ["Cu", "1d", 0.5, 0.5, 0.5]], "relaxed_in": "r²SCAN", "before_relaxation": {"source": "a calculated one from the Alexandria database", "space_group": "P4/mmm", "cell": {"a": 3.077, "c": 6.013}, "sites": [["Ti", "2g", 0, 0, 0.2346], ["Cr", "1c", 0.5, 0.5, 0], ["Cu", "1d", 0.5, 0.5, 0.5]]}}, "values": {"formation_energy_eV_per_atom": -0.015, "energy_above_hull_meV_per_atom": 73, "cohesive_energy_eV_per_atom": 4.2, "band_gap_eV": 0.0, "states_at_fermi_level_per_eV_per_atom": 0.9, "unenhanced_sommerfeld_coefficient_mJ_per_K2_per_mol_of_atoms": 2.11, "density_g_per_cm3": 6.06, "volume_Å3_per_atom": 14.49, "magnetic_order": "ferromagnetic", "kind_of_order_is_decided_in_this_method": true, "net_moment_μB_per_formula_unit": 0.89, "dimensions_of_bonding": 3, "is_polar": false, "nearest_neighbours_Å": {"Ti–Cr": 2.65, "Ti–Cu": 2.67}, "neighbours": {"Ti": "4 Cr at 2.65 Å, 4 Cu at 2.67 Å and 6 Ti (4 at 3.04, 1 at 3.10 and 1 at 3.18 Å)", "Cr": "8 Ti at 2.65 Å and 4 Cr at 3.04 Å", "Cu": "8 Ti at 2.67 Å and 4 Cu at 3.04 Å"}, "shortest_distances_of_other_pairs_Å": {"Cr–Cu": 3.14}, "lowest_mixture_of_other_formulas": [{"formula": "Ti2Cu", "space_group": "I4/mmm", "share_of_atoms": 0.75, "formation_energy_eV_per_atom": -0.117, "structure_is_from": "the Materials Project"}, {"formula": "Cr", "share_of_atoms": 0.25}], "energy_above_that_mixture_meV_per_atom": 73}, "run_times": {"relaxation_and_ground_state": ["The learned potential PET-OMat, first guess at the structure, which DFT may not use (4 atoms): 12 s on 4 vCPUs (AMD EPYC).", "r²SCAN single point, 7 runs (spin-polarised): from 9 s (4 atoms, 192 k-points) to 33 s (8 atoms, 400 k-points, light settings) on 4 vCPUs (AMD EPYC), summing to 2.4 min.", "r²SCAN relaxation, 2 runs (4 atoms, 648 k-points): 13 s (5 steps) and 36 s (spin-polarised, 10 steps) on 4 vCPUs (AMD EPYC).", "r²SCAN relaxation, 2 runs (4 atoms, 6 steps): 14 s (3,600 k-points) and 19 s (3,584 k-points, spin-polarised) on 16 vCPUs (AMD EPYC).", "r²SCAN single point, 12 runs (light settings): from 6 s (4 atoms, 810 k-points) to 34 s (16 atoms, 196 k-points, spin-polarised) on 4 vCPUs, summing to 3.5 min.", "r²SCAN single point (16 atoms, 256 k-points, spin-polarised, light settings): 23 s on 16 vCPUs (AMD EPYC).", "r²SCAN relaxation, 4 runs (8 atoms, spin-polarised): from 47 s (360 k-points, 7 steps) to 70 s (400 k-points, 6 steps) on 16 vCPUs (AMD EPYC), summing to 3.9 min.", "r²SCAN single point with band energies (4 atoms, 3,584 k-points, bands at 325 k-points, spin-polarised): 16 s on 16 vCPUs (AMD EPYC).", "Together these used 1.8 vCPU-hours."]}}